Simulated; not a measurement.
{"formula": "C28H30MnN6O8S2", "space_group": "P-1", "property": "band gap and magnetic moments under pressure", "method": {"name": "r²SCAN+rVV10, from cells of slightly less and more volume with the shape and atoms relaxed, at 0 K", "program": "dft", "known_error": "In our tests of r²SCAN on nine mostly stiff crystals without moments, the gap's dE/d ln V was on average 1.0 eV from the measured one and its dE/dP 7 meV per GPa, though a soft crystal's error per GPa can be many times that, and those tests say nothing of a magnet's slopes."}, "notes": ["The remaining notes are on the crystal's structure and ground state.", "Without a U, the gap in r²SCAN+rVV10 of a compound with moments on an open d shell can be several times too narrow.", "r²SCAN+rVV10 can choose the wrong magnetic order, or give one to a crystal that really has none."], "caution": "The crystal's structure or ground state is in some doubt; see the notes after the results.", "values": {"gap_slope_with_pressure_meV_per_GPa": null, "gap_slope_with_log_volume_eV": null, "least_direct_gap_slope_with_log_volume_eV": null, "log_moment_slope_with_log_volume": null, "hydrostatic_bulk_modulus_GPa": null}, "structure": {"cell": {"a": 6.948, "b": 7.762, "c": 14.695, "alpha": 102.64, "beta": 100.03, "gamma": 92.6}, "sites": [["N", "2i", 0.0603, 0.0985, 0.8726], ["N", "2i", 0.0772, 0.6516, 0.4151], ["N", "2i", 0.1165, 0.2524, 0.0932], ["H", "2i", 0.0407, 0.358, 0.9394], ["H", "2i", 0.0689, 0.4785, 0.7983], ["H", "2i", 0.0803, 0.8475, 0.7933], ["H", "2i", 0.1122, 0.9454, 0.6471], ["H", "2i", 0.1394, 0.1755, 0.5672], ["H", "2i", 0.218, 0.3944, 0.6367], ["H", "2i", 0.2912, 0.6451, 0.9438], ["H", "2i", 0.2793, 0.9324, 0.2875], ["H", "2i", 0.3416, 0.8861, 0.0895], ["H", "2i", 0.3454, 0.1848, 0.4389], ["H", "2i", 0.3727, 0.8204, 0.8955], ["H", "2i", 0.4305, 0.7136, 0.1918], ["H", "2i", 0.4643, 0.0844, 0.2724], ["H", "2i", 0.4701, 0.0812, 0.6643], ["H", "2i", 0.5271, 0.7635, 0.9913], ["Mn", "1a", 0, 0, 0], ["C", "2i", 0.0573, 0.2714, 0.8729], ["C", "2i", 0.0733, 0.3376, 0.7942], ["C", "2i", 0.0816, 0.9866, 0.7923], ["C", "2i", 0.0939, 0.2202, 0.7107], ["C", "2i", 0.0987, 0.0419, 0.7104], ["C", "2i", 0.1061, 0.2833, 0.6219], ["C", "2i", 0.1041, 0.4729, 0.408], ["C", "2i", 0.2439, 0.7607, 0.4645], ["C", "2i", 0.2411, 0.3382, 0.1528], ["C", "2i", 0.3102, 0.4661, 0.4545], ["C", "2i", 0.3747, 0.7747, 0.9606], ["C", "2i", 0.3948, 0.6401, 0.4888], ["C", "2i", 0.4118, 0.3197, 0.4646], ["C", "2i", 0.4295, 0.9477, 0.2757], ["O", "2i", 0.0225, 0.6473, 0.6273], ["O", "2i", 0.255, 0.9214, 0.4829], ["O", "2i", 0.2914, 0.9024, 0.0249], ["O", "2i", 0.4528, 0.8369, 0.1879], ["S", "2i", 0.4114, 0.4549, 0.2364]], "relaxed_in": "r²SCAN+rVV10", "starting_structure": "a measured one from the Crystallography Open Database"}, "ground_state": {"method": "r²SCAN+rVV10", "program": "dft", "energy_above_hull_meV_per_atom": 219, "band_gap_eV": 0.13, "magnetic_order": "ferromagnetic", "kind_of_order_is_decided_in_this_method": false}, "notes_on_the_results": {"notes": ["Under pressure the structure rearranges, with atoms moving by up to 0.09 Å, so the numbers that follow may be far off, and don't count as results. With 1% less and more volume (steps of 0.01 in ln V), and the shape and atoms relaxed, in the same magnetic order, the pressure changes by +0.13 and −0.12 GPa, which is a bulk modulus of 12.3 GPa. Each 1% of volume changes a by 0.71%, b by 0.28% and c by 0.12%, and the angles too. The r²SCAN+rVV10 gap changes by −22 meV when squeezed and by +28 meV when stretched. Those make no single slope. The squeezed side alone gives a dE/d ln V of 2.17 eV and the stretched side 2.84, and neither counts as a result. The least direct gap changes by −22 meV when squeezed and by +28 meV when stretched. Those make no single slope. The squeezed side alone gives a dE/d ln V of 2.17 eV and the stretched side 2.84, and neither counts as a result. The integral of the spin density's size, which is 0.07 μB per atom, changes by −0.14% when squeezed and by +0.09% when stretched, so d ln m/d ln V is 0.12. The net moment changes by −0.009 and +0.006 μB per formula unit.", "The remaining notes are on the crystal's structure and ground state.", "The magnetic order is undecided, since the lowest states are too close to rank with confidence."]}, "run_times": {"this_property": ["r²SCAN+rVV10 relaxation in a fixed cell, 11 runs (75 atoms, 60 k-points, spin-polarised): from 73 s (1 step) to 6.3 min (13 steps) on 16 vCPUs (AMD EPYC), summing to 47 min.", "r²SCAN+rVV10 single point with band energies, 2 runs (75 atoms, 60 k-points, bands at 134 k-points, spin-polarised): 2.1 min each on 16 vCPUs (AMD EPYC).", "Together these used 14 vCPU-hours."]}}